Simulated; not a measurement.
{"formula": "MgW2Rh9", "space_group": "P4/mmm", "property": "plasma frequency and Fermi velocity", "method": {"name": "r²SCAN", "program": "The DFT code and BoltzTraP2 26.3.1", "known_error": "In our tests on 28 metals, its plasma frequencies missed the measured ones by 13% in the median and were mostly too high, most of all in the magnets Fe and FeSn, at 1.7 and 2.6 times the measured."}, "notes": ["BoltzTraP2 interpolated the bands from 1944 irreducible k-points. The sums over the Fermi surface are at 300 K, without spin–orbit coupling. The plasma frequency is Drude's, unscreened. All electrons are taken to have one mean free path λ, which isn't calculated. Correlations that make electrons heavier are left out."], "values": {"plasma_frequency_eV": 4.94, "rms_fermi_velocity_1e5_m_per_s": 4.57, "resistivity_times_mean_free_path_1e-16_ohm_m2": 9.77, "lowest_plasma_frequency_eV": 4.02, "highest_plasma_frequency_eV": 5.34, "resistivity_times_mean_free_path_along_best_axis_1e-16_ohm_m2": 8.31, "resistivity_times_mean_free_path_along_worst_axis_1e-16_ohm_m2": 15.0}, "structure": {"cell": {"a": 3.843, "c": 11.507}, "sites": [["Mg", "1a", 0, 0, 0], ["W", "2g", 0, 0, 0.3271], ["Rh", "1c", 0.5, 0.5, 0], ["Rh", "2e", 0, 0.5, 0.5], ["Rh", "2h", 0.5, 0.5, 0.3372], ["Rh", "4i", 0, 0.5, 0.174]], "relaxed_in": "r²SCAN", "starting_structure": "a calculated one from the Alexandria database"}, "ground_state": {"method": "r²SCAN", "program": "dft", "energy_above_hull_meV_per_atom": 6, "magnetic_order": "none"}, "notes_on_the_results": {"notes": ["The plasma frequency is 5.34 eV in the ab plane and 4.02 along c, with a root mean square of 4.94. On their own k-mesh, these sums have 0.63 states per eV and atom at the Fermi level.", "The resistivity times λ is 8.31 × 10⁻¹⁶ Ω m² in the ab plane and 15.0 along c, with a harmonic mean of 9.77."]}, "run_times": {"this_property": ["r²SCAN single point with band energies (12 atoms, 256 k-points, bands at 56 k-points): 17 s on 4 vCPUs (AMD EPYC).", "r²SCAN single point with band energies, 10 runs (12 atoms, 256 k-points): from 8 s (bands at 126 k-points) to 73 s (bands at 320 k-points) on 16 vCPUs, summing to 3.7 min.", "BoltzTraP2, band interpolation and Boltzmann transport, 5 runs (12 atoms, 12 bands): from 5 s (56 irreducible k-points) to 30 s (1,944 irreducible k-points) on 4 vCPUs (AMD EPYC), summing to 55 s.", "Together these used 63 vCPU-minutes."]}}